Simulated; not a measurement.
{"formula": "Ba4InPu3O12", "space_group": "P-1", "property": "electric field gradients and quadrupole couplings", "method": {"name": "r²SCAN+U (U = 1 eV on Pu)", "program": "dft", "known_error": "In our tests on 74 crystals, none a known magnet or with a U, 83 quadrupole couplings lay typically 10% from the measured ones, but small ones can be far off, and in four salts with nearly degenerate d orbitals Fe's Mössbauer splittings were mostly 1.6 to 3 times too large."}, "notes": ["The gradients are for atoms at rest. Vzz is the tensor's principal value of largest size. A coupling is the size of eQVzz/h, for the isotope's tabulated quadrupole moment Q (Stone, IAEA, INDC(NDS)-0833, 2021). A site's number counts its element's sites in the structure's order.", "Spin–orbit coupling is left out, which can move the gradients at and beside In and Pu. In our tests it moved some heavy elements' by next to nothing, and Bi's in Bi₂Se₃ by over half.", "The gradients are those of the magnetic state, whose order, uneven filling of the orbitals or slight distortion can give a site a gradient or an asymmetry that the structure's symmetry forbids. Where it makes a site's atoms differ, the largest is given. An NQR line leaves out the hyperfine field of that order, which would split it.", "The remaining notes are on the crystal's structure and ground state.", "The crystal's structure is within 0.1 Å of space group I4/m.", "With spin–orbit coupling a gap in r²SCAN+U is usually too narrow, so it needn't be nearer the real one than the gap without.", "r²SCAN+U can choose the wrong magnetic order, or give one to a crystal that really has none.", "With a U, an order of the f orbitals can distort a crystal far more than it really does."], "caution": "The crystal's structure or ground state is in some doubt; see the notes after the results.", "structure": {"cell": {"a": 7.496, "b": 7.515, "c": 7.522, "alpha": 109.93, "beta": 109.9, "gamma": 108.47}, "sites": [["Ba", "1a", 0, 0, 0], ["Ba", "1e", 0.5, 0.5, 0], ["Ba", "1f", 0.5, 0, 0.5], ["Ba", "1g", 0, 0.5, 0.5], ["In", "1b", 0, 0, 0.5], ["Pu", "1c", 0, 0.5, 0], ["Pu", "1d", 0.5, 0, 0], ["Pu", "1h", 0.5, 0.5, 0.5], ["O", "2i", 0.0389, 0.2564, 0.7994], ["O", "2i", 0.2429, 0.5442, 0.2892], ["O", "2i", 0.2471, 0.7414, 0.9991], ["O", "2i", 0.2478, 0.9583, 0.7073], ["O", "2i", 0.2502, 0.2494, 0.5004], ["O", "2i", 0.4526, 0.2518, 0.2018]], "relaxed_in": "r²SCAN+U (U = 1 eV on Pu)", "starting_structure": "a calculated one from the Alexandria database"}, "values": {"sites": {"Ba1": {"Vzz_1e21_V_per_m2": 12.6, "asymmetry": 0.32, "isotope": "137Ba", "quadrupole_coupling_size_MHz": 71.8, "highest_NQR_line_MHz": 36.5}, "Ba2": {"Vzz_1e21_V_per_m2": 11.6, "asymmetry": 0.3, "isotope": "137Ba", "quadrupole_coupling_size_MHz": 66.0, "highest_NQR_line_MHz": 33.5}, "Ba3": {"Vzz_1e21_V_per_m2": 12.4, "asymmetry": 0.31, "isotope": "137Ba", "quadrupole_coupling_size_MHz": 70.5, "highest_NQR_line_MHz": 35.8}, "Ba4": {"Vzz_1e21_V_per_m2": 12.3, "asymmetry": 0.24, "isotope": "137Ba", "quadrupole_coupling_size_MHz": 70.2, "highest_NQR_line_MHz": 35.4}, "In": {"Vzz_1e21_V_per_m2": 8.07, "asymmetry": 0.3, "Vzz_axis": "towards a neighbouring O", "isotope": "115In", "quadrupole_coupling_size_MHz": 151, "highest_NQR_line_MHz": 24.9}, "Pu1": {"Vzz_1e21_V_per_m2": null}, "Pu2": {"Vzz_1e21_V_per_m2": null}, "Pu3": {"Vzz_1e21_V_per_m2": null}, "O1": {"Vzz_1e21_V_per_m2": 4.75, "asymmetry": 0.06, "isotope": "17O", "quadrupole_coupling_size_MHz": 2.94, "highest_NQR_line_MHz": 0.882}, "O2": {"Vzz_1e21_V_per_m2": 1.79, "asymmetry": 0.07, "isotope": "17O", "quadrupole_coupling_size_MHz": 1.11, "highest_NQR_line_MHz": 0.332}, "O3": {"Vzz_1e21_V_per_m2": 1.36, "asymmetry": 0.14, "isotope": "17O", "quadrupole_coupling_size_MHz": 0.842, "highest_NQR_line_MHz": 0.252}, "O4": {"Vzz_1e21_V_per_m2": 3.57, "asymmetry": 0.28, "isotope": "17O", "quadrupole_coupling_size_MHz": 2.21, "highest_NQR_line_MHz": 0.653}, "O5": {"Vzz_1e21_V_per_m2": 2.87, "asymmetry": 0.45, "isotope": "17O", "quadrupole_coupling_size_MHz": 1.78, "highest_NQR_line_MHz": 0.514}, "O6": {"Vzz_1e21_V_per_m2": 0.75, "asymmetry": 0.7, "isotope": "17O", "quadrupole_coupling_size_MHz": 0.462, "highest_NQR_line_MHz": 0.128}}}, "ground_state": {"method": "r²SCAN+U", "program": "dft", "energy_above_hull_meV_per_atom": 19, "magnetic_order": "ferrimagnetic", "kind_of_order_is_decided_in_this_method": false}, "notes_on_the_results": {"notes": ["In 10²¹ V/m², Vzz comes out as +10.3 (asymmetry 0.36) at Pu1, −26.1 (asymmetry 0.32) at Pu2 and −18.5 (asymmetry 0.52) at Pu3. That isn't given as a value, since the f shell may be partly filled, and this calculation can't be relied on for which of its orbitals are filled.", "By Löwdin's projections, In's p orbital along the axis of Vzz holds 0.40 electrons, and the two across it 0.42 each on average. These counts move charge from anions to cations, so they compare only between sites with like neighbours, and to about 0.03 electron. In our tests an imbalance of under 0.2 electron followed the gradient poorly.", "The remaining notes are on the crystal's structure and ground state.", "The crystal's relaxation began in space group Im-3m with 20 atoms in the primitive cell, and didn't keep that symmetry.", "The ground state's moments on plutonium are the spins alone, without the orbital moments that spin–orbit coupling brings. The real moments on plutonium, and their order, may be quite different, or they may vanish.", "The magnetic order is undecided, since most of the net moment is that of Pu spins, alone or in chains or layers, on which the other spins' couplings largely cancel, and no order was obtained that differs only in that these alternate.", "Against the structure on which the magnetic orders were first compared, the lowest one's relaxation shifts atoms by up to 0.41 Å.", "The electrons with a U may settle in several states, and this is the lowest that a search found in this cell."]}, "run_times": {"this_property": ["r²SCAN+U single point with electric field gradients (40 atoms, 60 k-points, spin-polarised): 5.1 min on 16 vCPUs (AMD EPYC).", "r²SCAN+U single point (40 atoms, 60 k-points, spin-polarised): 4.7 min on 16 vCPUs (AMD EPYC).", "Together these used 2.6 vCPU-hours."]}}